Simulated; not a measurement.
{"formula": "C8H7CuF3N4O4S", "space_group": "Cc", "property": "effective masses", "method": {"name": "r²SCAN+rVV10 without spin–orbit coupling or phonons, as the bare bands' conductivity masses, averaged over each edge's carriers at 300 K", "program": "The DFT code and BoltzTraP2 26.3.1"}, "notes": ["A carrier's mass is the harmonic mean over directions.", "The distance to the next band is the least at one k-point, among the states within 0.1 eV of the edge.", "The moments are held in their order, which a real crystal may have lost at 300 K. Another order, even of nearly the same energy, can halve or double a heavy mass.", "Values are capped at 50 mₑ. A heavier mass is only rough, and the interpolation's noise can make it far too light.", "Coordinates of k are in the reciprocal axes of the conventional cell.", "The remaining notes are on the crystal's structure and ground state.", "r²SCAN binds monovalent Cu in oxides too weakly against divalent Cu and the metal, by about 0.1 eV for each Cu atom in our test against measurement. So it makes Cu₂O unstable against CuO and Cu, though the real one is stable.", "Without a U, the gap in r²SCAN+rVV10 of a compound with moments on an open d shell can be several times too narrow.", "r²SCAN+rVV10 can choose the wrong magnetic order, or give one to a crystal that really has none."], "caution": "Some of these results are doubtful; see the notes after them.", "structure": {"cell": {"a": 13.041, "b": 13.958, "c": 6.688, "beta": 109.03}, "sites": [["Cu", "4a", -0.0056, 0.0034, -0.0086], ["C", "4a", 0.088, 0.2036, 0.1583], ["C", "4a", 0.1021, 0.4183, 0.369], ["C", "4a", 0.1105, 0.1874, 0.4923], ["C", "4a", 0.1441, 0.4896, 0.8923], ["C", "4a", 0.1733, 0.3429, 0.3824], ["C", "4a", 0.254, 0.4776, 0.9278], ["C", "4a", 0.2828, 0.3601, 0.4178], ["C", "4a", 0.3222, 0.0897, 0.0909], ["O", "4a", -0.0016, 0.065, 0.7408], ["O", "4a", 0.2491, 0.2581, 0.9553], ["O", "4a", 0.3718, 0.1828, 0.7934], ["O", "4a", 0.4416, 0.2412, 0.1597], ["N", "4a", 0.0469, 0.1211, 0.1839], ["N", "4a", 0.0596, 0.1113, 0.3938], ["N", "4a", 0.1303, 0.2474, 0.3491], ["N", "4a", 0.3221, 0.4494, 0.44], ["H", "4a", 0.0168, 0.4037, 0.3392], ["H", "4a", 0.0907, 0.2328, 0.0112], ["H", "4a", 0.0925, 0.4276, 0.8808], ["H", "4a", 0.1343, 0.2021, 0.6593], ["H", "4a", 0.2886, 0.4064, 0.9465], ["H", "4a", 0.3391, 0.3016, 0.4277], ["H", "4a", 0.4677, 0.3711, 0.2144], ["S", "4a", 0.3494, 0.2054, 0.9863], ["F", "4a", 0.2323, 0.0498, 0.9611], ["F", "4a", 0.3094, 0.103, 0.2796], ["F", "4a", 0.4051, 0.0292, 0.1158]], "relaxed_in": "r²SCAN+rVV10", "starting_structure": "a measured one from the Crystallography Open Database"}, "values": {"electron_mass_mₑ": 6.3, "electron_masses_by_direction_mₑ": {"along c": 2.3, "along b": 46, "normal to the bc plane": "over 50"}, "electron_density_of_states_mass_mₑ": 7.1, "effective_density_of_conduction_states_at_300_K_per_cm3": 4.7e+20, "conduction_bottom_at": "zone-boundary point k = (0.5, 0.5, −0.5)", "distance_to_the_next_conduction_band_of_its_spin_eV": 1.13, "hole_mass_mₑ": 29, "hole_masses_by_direction_mₑ": {"along b": 23, "at 9° from the normal to the bc plane": 30, "at 9° from c": 38}, "hole_density_of_states_mass_mₑ": 14, "effective_density_of_valence_states_at_300_K_per_cm3": 1.3e+21, "valence_top_at": "near k = (0.02, 0.11, 0.22)", "distance_to_the_next_valence_band_of_its_spin_eV": 0.06}, "ground_state": {"method": "r²SCAN+rVV10", "program": "dft", "energy_above_hull_meV_per_atom": 299, "magnetic_order": "antiferromagnetic"}, "notes_on_the_results": {"notes": ["Electrons, whose edge lies at the zone-boundary point k = (0.5, 0.5, −0.5): 2.28 mₑ along c, 45.6 along b and 59 normal to the bc plane, with a harmonic mean of 6.27. Their density-of-states mass, with all bands and valleys, is 7.05 mₑ. At the edge's own wavevector, the next band of its spin lies 1.25 eV higher. Among the states within 0.1 eV of the edge, that vertical distance falls to about 1.13 eV.", "HSE06 puts the valence top at zone-boundary point k = (0.5, 0.5, −0.5), so the holes' masses may differ from these.", "The gap of these bands, 1.90 eV, is well under HSE06's, 4.45, but HSE06 can overstate the gaps of such compounds, so either may be the nearer."], "on_the_method": {"known_error": "We have no test on magnets or on bands as narrow as its electrons' and holes', whose masses depend strongly on the functional, and whose real carriers often hop as small polarons."}}, "run_times": {"this_property": ["r²SCAN+rVV10 single point with band energies, 5 runs (56 atoms, 75 k-points, spin-polarised): from 91 s (bands at 1 k-point) to 8.5 min (bands at 320 k-points) on 16 vCPUs (AMD EPYC), summing to 24 min.", "BoltzTraP2, band interpolation and Boltzmann transport (56 atoms, 8 bands, 309 irreducible k-points): 3 s on 4 vCPUs (AMD EPYC).", "Together these used 6.4 vCPU-hours."]}}